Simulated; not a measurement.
{"title": "the first reaction of Br₂ near the Ge–Ge back bond of (*Ge)GeF₃, on Ge(111), with one F on each top Ge atom (after 2 F₂)", "sort": "an etchant's first reaction at a bond", "process": "chemical etching, by neutral molecules or atoms in a vacuum, with no ions, light or solvent", "equation": "the surface + Br₂(g) → Br (on a further Ge38) + Br (on a further Ge52), with the surface's Ge29–Ge38 and Ge37–Ge52 parted, and Ge37–F76 formed, and Ge40–F76 parted", "notation": "A star marks an atom that is bound to the rest of the solid, a dot a dangling bond, and (g) one molecule or atom in the gas.", "surface": "Ge(111), with one F on each top Ge atom. It was made from the H-ended face, with F in place of each H. The surface had already been through (*Ge)₃GeF + F₂(g) → (*Ge)₂GeF₂ + *GeF. Then came (*Ge)₂GeF₂ + F₂(g) → (*Ge)GeF₃ + *GeF. Each earlier step gave the lowest such product that a search found, whatever its barrier. A freer search of one of those steps ended with another bond broken, and the search for this step didn't start from that form, whatever its energy.", "molecules": ["Br₂, bromine"], "method": {"slab": "The slab was cut from the bulk crystal, with 3 bilayers and an H-capped back. The lowest bilayer and its H are held. For this record DFT relaxed all but the 27 held atoms of the slab's 76 (Ge₅₄H₉F₁₃), in a periodic cell of 12.00 by 12.00 Å at 120° (1.25 nm²) that is 27.5 Å high.", "dft": "Plane-wave PAW DFT, with a cutoff of 570 eV (around which the plane waves fade out), a 2×2 mesh of k-points shifted from Γ by 0.5 and 0.5 of a step, Gaussian smearing of 0.01 eV and a dipole correction. Each gas is one molecule in a box, at the same cutoff. Structures were converged on r²SCAN+rVV10's own forces, to 0.03 eV/Å unless a doubt says otherwise, by our optimiser, in which a learned potential only chooses the next point. Each energy is then a single point with a search for lower electronic states, magnetic ones included. The values in HSE06-D3(BJ), rev-vdW-DF2 and RPBE are such single points on r²SCAN+rVV10's structures, and not those methods' own minima or saddles. RPBE has no dispersion term, so can put a state that dispersion binds, as it does a large adsorbed molecule, far too high.", "search": "Paths were searched with the potential PET-MAD (PET-MAD-S 1.6, learned from r²SCAN without spin), with D3(BJ) added. From 3 choices of reacting atoms it relaxed 112 poses with the bonds half made, tried to climb from 20 of them to saddles, and drove the bonds from 10 other starts, and found 12 paths, repeats included. The choices were of these sorts: end on; side on. 5 of the lowest paths were then tried in DFT. The record gives one that runs downhill from the gas if there is one, and otherwise the lowest, preferring those without side reactions. Each saddle has a negative curvature in DFT, and was followed down on both sides. A lower path, or another reaction altogether, may exist. Any barrier between the gas and the path's start wasn't searched for in DFT. Beside those counts, a second search from 40 new starts, with another learned potential, offered DFT two further paths. Paths that begin after some other reaction were refused. That was so for 4 of the first search's tries, so another reaction may come first.", "zero_point_terms": "They are harmonic, from the vibrations of 13 atoms at and around the reacting bonds, with all the others held.", "warnings": "The optimiser's points go through the program's interface for dynamics, which can warn of a trajectory's energy whenever the search jumps to an unrelated structure. A real change of electronic state at a given structure shows against its single point, and is then listed as a doubt."}, "known_errors": ["Where 17 saddles from the same search were set against experiments, mostly for small molecules on silicon and metals, r²SCAN+rVV10's energy from the gas was off by 0.38 eV on average (70% of their mean size), and too low in 16. Against seven measured activation energies of eliminations from silanes, halodisilanes and germanes in the gas, r²SCAN+rVV10 with zero-point terms was off by 0.18 eV on average (8%), and missed our mark on the changes between like reactions (0.28 eV off, or about 100% of their mean size). On those molecules ωB97M-V (7%) and CCSD(T) (5%) met our marks. The highest step of one atom's removal didn't predict the measured activation energies of eight whole etches of Si and SiO₂, and missed our mark. Three of those, all by halogens or their atoms, had a stage for which no path to a stable product was found, and the other five were off by 0.8 eV on average (about 80%).", "In a random 44 steps with a whole barrier, a harder search from another seed moved that by a mean 0.04 eV (3%), and lowered no highest saddle by over 0.05 eV, but in two it found only a barrier 0.3 or 0.5 eV (5 or 48%) higher. Of eight with a partial or stray path, it lowered one by 1.05 eV (75% of those barriers' mean). Of 11 with no barrier, it gave a saddle in one. ", "Energies are electronic ones, extrapolated to no smearing, with no zero-point, thermal or entropy terms and no spin–orbit coupling. They hold for this slab and coverage, and the slab's size wasn't varied for this case.", "A surface that earlier steps prepared may not be in its lowest form. ", "Only this bond was searched, so the etchant may react more easily at another. "], "doubts": ["In the surface before the step F76 lies 2.4 Å under Ge46, where it may not get directly from the gas.", "Some of these results are doubtful; see the notes after them."], "reacting_bonds": {"mechanism_searched": "A search for the cleavage of just this bond found no path from the whole etchant and surface. So this one asked only for one Br–Br bond's parting beside it, and the equation tells what followed.", "how_the_search_began": "end on", "bonds_to_break": ["Br77–Br78"], "pairs_that_the_search_drew_together": ["Ge37–Br77"]}, "outcome": "One saddle was found on the path.", "values": [{"quantity": "barrier", "definition": "The energy of the saddle less that of the path's start.", "eV": {"r²SCAN+rVV10": 1.0, "HSE06-D3(BJ)": 1.29, "rev-vdW-DF2": 0.75, "RPBE": 0.94}, "agreement": "The slab's 3 methods with dispersion span 0.54 eV, or 54% of r²SCAN+rVV10's value.", "zero_point_term_to_add_eV": {"r²SCAN+rVV10": -0.03}}, {"quantity": "saddle's energy from the gas", "definition": "The energy of the saddle less that of the reactants apart. It's negative where the saddle lies below the gas's level.", "eV": {"r²SCAN+rVV10": 0.65, "HSE06-D3(BJ)": 1.01, "rev-vdW-DF2": 0.51, "RPBE": 1.58}, "agreement": "The slab's 3 methods with dispersion agree on the sign, and span 0.50 eV, or 77% of r²SCAN+rVV10's value. RPBE, without dispersion, has the same sign as r²SCAN+rVV10.", "zero_point_term_to_add_eV": {"r²SCAN+rVV10": -0.02}}, {"quantity": "reverse barrier", "definition": "The energy of the saddle less that of the path's end.", "eV": {"r²SCAN+rVV10": 1.35, "HSE06-D3(BJ)": 1.36, "rev-vdW-DF2": 1.32, "RPBE": 1.35}, "agreement": "The slab's 3 methods with dispersion span 0.04 eV, or 3% of r²SCAN+rVV10's value.", "zero_point_term_to_add_eV": {"r²SCAN+rVV10": -0.01}}, {"quantity": "largest rise", "definition": "Each method's own largest rise from one state to a later one, between the reactants and the products, among the states that it calculated. In r²SCAN+rVV10 it's from the path's start to the saddle.", "eV": {"r²SCAN+rVV10": 1.0, "HSE06-D3(BJ)": 1.29, "rev-vdW-DF2": 0.75, "RPBE": 1.58}, "agreement": "The slab's 3 methods with dispersion span 0.54 eV, or 54% of r²SCAN+rVV10's value.", "zero_point_term_to_add_eV": {"r²SCAN+rVV10": -0.03}}, {"quantity": "adsorption energy", "definition": "The energy of the path's start less that of the reactants apart. It's negative where the gas binds, before it reacts. Only places near the reacting sites were searched.", "eV": {"r²SCAN+rVV10": -0.36, "HSE06-D3(BJ)": -0.27, "rev-vdW-DF2": -0.24, "RPBE": 0.64}, "agreement": "The slab's 3 methods with dispersion agree on the sign, and span 0.12 eV, or 33% of r²SCAN+rVV10's value. RPBE, without dispersion, has the opposite sign to r²SCAN+rVV10.", "zero_point_term_to_add_eV": {"r²SCAN+rVV10": 0.01}}, {"quantity": "reaction energy", "definition": "The energy of the path's end less that of the reactants apart. It's negative where the step releases energy. The product is the minimum in which this path ends, and may not be the lowest.", "eV": {"r²SCAN+rVV10": -0.7, "HSE06-D3(BJ)": -0.34, "rev-vdW-DF2": -0.81, "RPBE": 0.23}, "agreement": "The slab's 3 methods with dispersion agree on the sign, and span 0.47 eV, or 67% of r²SCAN+rVV10's value. RPBE, without dispersion, has the opposite sign to r²SCAN+rVV10.", "zero_point_term_to_add_eV": {"r²SCAN+rVV10": 0.0}}], "rate_constants": {"about": "log₁₀ of rates in s⁻¹ over one saddle at one site, by harmonic transition-state theory. Each takes its method's energies, and r²SCAN+rVV10's quantum vibrations of the atoms that the zero-point terms cover, with those under 50 cm⁻¹ raised to that. The spread is that of the methods with dispersion. It isn't the whole error, since tunnelling, other paths, anharmonic motion and the other atoms' entropy are left out. None is given where a barrier is too low for the theory, or from a molecule that the method binds by under 3kT. They haven't been checked against measurements, and aren't rates of growth or etching.", "tables": [{"of": "From the gas over the saddle. It's for a free site and an ideal gas at 1 Torr, and holds while adsorbed molecules mostly desorb again. None is given where they would mostly fill the site.", "rates": [{"celsius": 25, "log10_per_second": {"r²SCAN+rVV10": -9.2, "HSE06-D3(BJ)": -15.4, "rev-vdW-DF2": -6.8, "RPBE": -24.9}, "spread_in_decades": 8.6}, {"celsius": 250, "log10_per_second": {"r²SCAN+rVV10": -4.2, "HSE06-D3(BJ)": -7.7, "rev-vdW-DF2": -2.9, "RPBE": -13.2}, "spread_in_decades": 4.8}, {"celsius": 600, "log10_per_second": {"r²SCAN+rVV10": -1.4, "HSE06-D3(BJ)": -3.5, "rev-vdW-DF2": -0.6, "RPBE": -6.8}, "spread_in_decades": 2.9}]}, {"of": "From the path's start over the saddle. The molecule can desorb instead, so this doesn't rank gases by how readily they react.", "rates": [{"celsius": 25, "log10_per_second": {"r²SCAN+rVV10": -4.0, "HSE06-D3(BJ)": -8.8, "rev-vdW-DF2": 0.3, "RPBE": null}, "spread_in_decades": 9.1}, {"celsius": 250, "log10_per_second": {"r²SCAN+rVV10": 3.2, "HSE06-D3(BJ)": 0.5, "rev-vdW-DF2": 5.7, "RPBE": null}, "spread_in_decades": 5.2}, {"celsius": 600, "log10_per_second": {"r²SCAN+rVV10": 7.1, "HSE06-D3(BJ)": 5.4, "rev-vdW-DF2": 8.5, "RPBE": null}, "spread_in_decades": 3.1}]}, {"of": "Backwards from the path's end over the saddle.", "rates": [{"celsius": 25, "log10_per_second": {"r²SCAN+rVV10": -10.3, "HSE06-D3(BJ)": -10.4, "rev-vdW-DF2": -9.7, "RPBE": -10.3}, "spread_in_decades": 0.7}, {"celsius": 250, "log10_per_second": {"r²SCAN+rVV10": -0.5, "HSE06-D3(BJ)": -0.5, "rev-vdW-DF2": -0.1, "RPBE": -0.5}, "spread_in_decades": 0.4}, {"celsius": 600, "log10_per_second": {"r²SCAN+rVV10": 4.8, "HSE06-D3(BJ)": 4.7, "rev-vdW-DF2": 4.9, "RPBE": 4.8}, "spread_in_decades": 0.2}]}]}, "states": {"about": "All of these are r²SCAN+rVV10's, unless a key names another method. An atom's number is its place in the cell, and a bonded neighbour is any atom within about 1.3 times the sum of the covalent radii, which at a saddle can be a mere contact. Energies count from the surface before the step, with any arriving gas far away. An imaginary wavenumber is from DFT's curvature along a direction that the optimiser's model gave, so its size is a lower limit. Bader's charges are left out where their basins were doubtful, and on a slab with covalent bonds between like atoms, where their signs can mislead. Löwdin's are on another scale, and are too positive by the electrons that their orbitals miss, as their mean shows. A slab's gap and edges are those of the whole thin slab at its k-points, surface states and underside included, so they aren't the material's own. Those points omit Γ, so they can overstate even the slab's gap, and serve only to compare states. Where a molecule has no bound empty level, its LUMO is a state of its box. The dipole is the whole cell's, and is positive where its positive end is on top.", "in_order": [{"state": "the surface before the step", "is": "a minimum", "bonded_neighbours_Å": {"Ge37": "Ge47 2.42, Ge52 2.43, Ge46 2.46, Ge28 2.54"}, "loewdin_charges_e": {"Ge37": -0.01, "mean of all atoms": 0.03}, "gap_eV": {"r²SCAN+rVV10": 1.49, "HSE06-D3(BJ)": 1.86}, "band_edges_from_the_vacuum_eV": {"r²SCAN+rVV10": {"highest_filled": -7.62, "lowest_empty": -6.13}, "HSE06-D3(BJ)": {"highest_filled": -7.94, "lowest_empty": -6.08}}, "dipole_e_Å": -2.01}, {"state": "the arriving gas", "is": "a molecule of Br₂", "lengths_Å": {"Br77–Br78": 2.29}, "bonded_neighbours_Å": {"Br77": "Br78 2.29", "Br78": "Br77 2.29"}, "loewdin_charges_e": {"Br77": 0.03, "Br78": 0.03, "mean of all atoms": 0.03}, "homo_lumo_gap_eV": {"r²SCAN+rVV10": 2.65, "HSE06-D3(BJ)": 3.71}}, {"state": "the path's start", "is": "a minimum", "energy_eV": -0.36, "lengths_Å": {"Br77–Br78": 2.3, "Ge37–Br77": 4.11}, "bonded_neighbours_Å": {"Ge37": "Ge47 2.42, Ge52 2.43, Ge46 2.48, Ge28 2.54", "Br77": "Br78 2.30", "Br78": "Br77 2.30"}, "loewdin_charges_e": {"Ge37": 0.01, "Br77": 0.1, "Br78": 0.09, "mean of all atoms": 0.03}, "gap_eV": {"r²SCAN+rVV10": 1.48, "HSE06-D3(BJ)": 1.86}, "dipole_e_Å": -1.74}, {"state": "the saddle", "is": "a saddle", "energy_eV": 0.65, "lengths_Å": {"Br77–Br78": 2.63, "Ge37–Br77": 3.18}, "imaginary_wavenumber_per_cm": 77, "bonded_neighbours_Å": {"Ge37": "F76 2.07, Ge47 2.43, Ge46 2.49, Ge28 2.64, Ge52 2.98", "Br77": "Ge52 2.52, Br78 2.63", "Br78": "Br77 2.63"}, "loewdin_charges_e": {"Ge37": 0.22, "Br77": 0.07, "Br78": -0.15, "mean of all atoms": 0.03}, "gap_eV": {"r²SCAN+rVV10": 0.63, "HSE06-D3(BJ)": 0.98}, "dipole_e_Å": -1.96, "other_bonds_since_the_reactants": "Ge37–F76 and Ge52–Br77 formed"}, {"state": "the path's end", "is": "a minimum", "energy_eV": -0.7, "lengths_Å": {"Br77–Br78": 3.92, "Ge37–Br77": 3.56}, "bonded_neighbours_Å": {"Ge37": "F76 1.86, Ge47 2.44, Ge46 2.52, Ge28 2.53", "Br77": "Ge52 2.33", "Br78": "Ge38 2.30"}, "loewdin_charges_e": {"Ge37": 0.37, "Br77": -0.03, "Br78": -0.08, "mean of all atoms": 0.03}, "gap_eV": {"r²SCAN+rVV10": 0.79, "HSE06-D3(BJ)": 1.16}, "dipole_e_Å": -1.51, "other_bonds_since_the_reactants": "Ge37–F76, Ge38–Br78, Ge40–F75 and Ge52–Br77 formed, and Ge29–Ge38 and Ge37–Ge52 parted"}]}, "structures": {"about": "Positions in Å of the reacting groups and the atoms that hold them, with the vacuum along +z. The minima and saddles are r²SCAN+rVV10's. The slab is periodic in its plane, so two bonded atoms may be printed a cell apart.", "the path's start": "Ge28 2.05 8.02 11.76; Ge37 1.84 8.09 14.30; Ge38 -0.04 11.50 14.28; Ge46 3.21 7.27 16.20; Ge47 2.05 10.43 14.88; Ge52 -0.26 7.00 14.84; F76 4.23 8.59 13.86; Br77 -0.20 9.27 17.67; Br78 -0.17 11.56 17.84", "the saddle": "Ge28 1.99 8.00 11.72; Ge37 2.17 8.20 14.35; Ge38 -0.03 11.52 14.41; Ge46 3.33 7.31 16.37; Ge47 2.13 10.56 14.94; Ge52 -0.43 6.98 15.14; F76 4.13 8.60 13.84; Br77 0.13 8.89 16.69; Br78 -0.11 11.30 17.71", "the path's end": "Ge28 1.94 8.03 11.54; Ge37 2.22 8.42 14.02; Ge38 -0.07 11.70 15.69; Ge46 3.16 7.53 16.18; Ge47 2.02 10.66 14.98; Ge52 -0.67 6.77 15.26; F76 3.99 8.85 13.66; Br77 0.34 7.93 17.00; Br78 0.00 11.71 17.98"}, "notes_on_the_results": {"doubts": ["By the path's end, Ge29–Ge38 and Ge37–Ge52 parted too. The search didn't ask for that, and the energies include it."]}, "run_times": ["r²SCAN+rVV10 relaxation, with the learned potential PET-MAD choosing the steps, 18 runs (72 to 78 atoms): 61 to 381 s each on 16 vCPUs (AMD EPYC, Intel Xeon).", "r²SCAN+rVV10 single point, with a search for lower electronic states, 21 runs (72 to 78 atoms): 125 to 453 s each on 16 vCPUs (AMD EPYC, AMD EPYC 9755, Intel Xeon, Intel Xeon 6975P-C).", "search for the lowest product with the learned potential PET-MAD and D3(BJ), 4 runs (74 to 78 atoms): 159 to 456 s each on 16 vCPUs (AMD EPYC, Intel Xeon).", "r²SCAN+rVV10 relaxation of a molecule in the DFT code, with the learned potential PET-MAD choosing the steps, 4 runs (2 to 5 atoms): 16 to 46 s each on 8 vCPUs (AMD EPYC, Intel Xeon).", "r²SCAN+rVV10 single point of a molecule in the DFT code, with a search for lower electronic states, 4 runs (2 to 5 atoms): 18 to 68 s each on 8 vCPUs (AMD EPYC, Intel Xeon).", "relaxations with the learned potential PET-MAD and D3(BJ) (76 atoms): 165 s on 8 vCPUs (AMD EPYC).", "search for the step's paths with the learned potential PET-MAD and D3(BJ), 2 runs (78 atoms): 1,581 to 3,175 s each on 16 vCPUs (Intel Xeon).", "starts for a second search with the learned potential PET-MAD and D3(BJ), 2 runs (78 atoms): 154 to 473 s each on 8 vCPUs (AMD EPYC, Intel Xeon).", "searches for saddles and their ends with a learned potential, and not DFT, 2 runs (78 atoms): 41 to 310 s each on one shared H100.", "single points on a second search's paths with the learned potential PET-MAD and D3(BJ), 2 runs (78 atoms): 35 to 76 s each on 4 vCPUs (Intel Xeon).", "r²SCAN+rVV10 search for saddles and their ends in the DFT code, with the learned potential PET-MAD choosing the steps, 2 runs (78 atoms): 8,822 to 16,537 s each on 16 vCPUs (AMD EPYC).", "first guesses at the step's saddles with the learned potential PET-MAD and D3(BJ) (78 atoms): 347 s on 16 vCPUs (AMD EPYC).", "relaxations with a learned potential, and not DFT (73 atoms): 23 s on one shared H100.", "checks of the proposed structures with the learned potential PET-MAD and D3(BJ) (78 atoms): 39 s on 8 vCPUs (AMD EPYC).", "rev-vdW-DF2 single point of a molecule in the DFT code, with a search for lower electronic states, 2 runs (2 to 5 atoms): 36 to 47 s each on 8 vCPUs (Intel Xeon).", "RPBE single point of a molecule in the DFT code, with a search for lower electronic states, 2 runs (2 to 5 atoms): 22 to 29 s each on 8 vCPUs (Intel Xeon).", "HSE06-D3(BJ) single point of a molecule in the DFT code, with a search for lower electronic states, 2 runs (2 to 5 atoms): 42 to 65 s each on 8 vCPUs (Intel Xeon).", "ωB97M-V single point of a molecule in the DFT code, with a search for lower electronic states, 2 runs (2 to 5 atoms): 51 to 70 s each on 8 vCPUs (AMD EPYC 9755).", "rev-vdW-DF2 single point, with a search for lower electronic states, 4 runs (73 to 78 atoms): 93 to 251 s each on 16 vCPUs (AMD EPYC, Intel Xeon, Intel Xeon 6975P-C).", "RPBE single point, with a search for lower electronic states, 4 runs (73 to 78 atoms): 88 to 260 s each on 16 vCPUs (AMD EPYC, Intel Xeon, Intel Xeon Platinum 8488C).", "HSE06-D3(BJ) single point, with a search for lower electronic states (76 atoms): 1,566 s on 16 vCPUs (Intel Xeon).", "ωB97M-V single point, with a search for lower electronic states, 3 runs (73 to 78 atoms): 66 to 79 s each on one H100.", "HSE06-D3(BJ) single point, with a search for lower electronic states, 3 runs (73 to 78 atoms): 25 to 33 s each on one H100.", "r²SCAN+rVV10 force constants by finite differences in the DFT code, 8 runs (73 to 78 atoms): 2,025 to 3,026 s each on 16 vCPUs (AMD EPYC 9755, Intel Xeon 6975P-C, Intel Xeon Platinum 8488C).", "r²SCAN+rVV10 force constants by finite differences in the DFT code, 2 runs (2 to 5 atoms): 93 to 128 s each on 8 vCPUs (AMD EPYC 9755, Intel Xeon).", "rev-vdW-DF2 single points on 3 structures in the DFT code, with a search for lower electronic states (78 atoms): 313 s on 16 vCPUs (AMD EPYC).", "RPBE single points on 3 structures in the DFT code, with a search for lower electronic states (78 atoms): 331 s on 16 vCPUs (AMD EPYC).", "HSE06-D3(BJ) single points on 3 structures in the DFT code, with a search for lower electronic states (78 atoms): 88 s on one H100.", "search for open lines to the bond with the learned potential PET-MAD and D3(BJ) (78 atoms): 448 s on 16 vCPUs (AMD EPYC)."]}